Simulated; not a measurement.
{"formula": "Na4Ce3MnS8", "space_group": "R-3m", "property": "electric field gradients and quadrupole couplings", "method": {"name": "r²SCAN", "program": "dft", "known_error": "These runs use the DFT code's usual PAW data, as the ground state did."}, "notes": ["The gradients are for atoms at rest. Vzz is the tensor's principal value of largest size. A coupling is the size of eQVzz/h, for the isotope's tabulated quadrupole moment Q (Stone, IAEA, INDC(NDS)-0833, 2021). A site's number counts its element's sites in the structure's order.", "Spin–orbit coupling is left out, which can move the gradients at and beside Ce. In our tests it moved some heavy elements' by next to nothing, and Bi's in Bi₂Se₃ by over half.", "The gradients are those of the magnetic state, whose order, uneven filling of the orbitals or slight distortion can give a site a gradient or an asymmetry that the structure's symmetry forbids. Where it makes a site's atoms differ, the largest is given. An NQR line leaves out the hyperfine field of that order, which would split it.", "The remaining notes are on the crystal's structure and ground state.", "r²SCAN leaves the 4f electron of trivalent Ce at the Fermi level, which can make an insulator a metal. A partly filled 4f shell has several states in r²SCAN, and a calculation can end in one that is up to 0.1 eV per atom above the lowest.", "Without a U, r²SCAN can turn an insulating sulfide or selenide with moments into a metal, as r²SCAN did GaV₄S₈ in our tests, though most such metals had no gap in HSE06 either.", "r²SCAN can give a metal moments that are too large, or that the real one lacks, and can choose the wrong order."], "caution": "Some of these results are doubtful; see the notes after them.", "structure": {"cell": {"a": 8.069, "c": 19.828}, "sites": [["Na", "3a", 0, 0, 0], ["Na", "9e", 0.5, 0, 0], ["Ce", "9d", 0.5, 0, 0.5], ["Mn", "3b", 0, 0, 0.5], ["S", "6c", 0, 0, 0.2458], ["S", "18h", 0.162, 0.838, 0.5756]], "relaxed_in": "r²SCAN", "starting_structure": "a calculated one from the Alexandria database"}, "values": {"sites": {"Na1": {"Vzz_1e21_V_per_m2": -0.1, "asymmetry": 0.0, "Vzz_axis": "along c", "isotope": "23Na", "quadrupole_coupling_size_MHz": 0.25, "highest_NQR_line_MHz": 0.125}, "Na2": {"Vzz_1e21_V_per_m2": -0.2, "asymmetry": 0.21, "Vzz_axis": "at 75° to its shortest bond (to S)", "isotope": "23Na", "quadrupole_coupling_size_MHz": 0.49, "highest_NQR_line_MHz": 0.247}, "Ce": {"Vzz_1e21_V_per_m2": null}, "Mn": {"Vzz_1e21_V_per_m2": 0.77, "asymmetry": 0.0, "isotope": "55Mn", "quadrupole_coupling_size_MHz": 6.14, "highest_NQR_line_MHz": 1.84}, "S1": {"Vzz_1e21_V_per_m2": 0.48, "asymmetry": 0.0, "isotope": "33S", "quadrupole_coupling_size_MHz": 0.8, "highest_NQR_line_MHz": 0.4}, "S2": {"Vzz_1e21_V_per_m2": 2.75, "asymmetry": 0.22, "isotope": "33S", "quadrupole_coupling_size_MHz": 4.61, "highest_NQR_line_MHz": 2.32}}}, "ground_state": {"method": "r²SCAN", "program": "dft", "energy_above_hull_meV_per_atom": 16, "magnetic_order": "ferromagnetic", "kind_of_order_is_decided_in_this_method": false}, "notes_on_the_results": {"notes": ["In 10²¹ V/m², Vzz comes out as +4.85 (asymmetry 0.54) at Ce. That isn't given as a value, since the f shell may be partly filled, and this calculation can't be relied on for which of its orbitals are filled.", "At Mn, S1 and S2, a coarser mesh of k-points may change the gradient by up to a quarter, or by 0.04 × 10²¹ V/m² where it is small.", "The remaining notes are on the crystal's structure and ground state.", "The magnetic order is undecided, since the runs disagree on how the lowest states rank.", "The ground state's Fermi level lies about 0.1 eV above a gap of about 0.4 eV, with 2 electrons between them for every 16 atoms, and less than 0.1 eV below a gap of about 0.7 eV, with 1 hole between them for every 16 atoms."]}, "run_times": {"this_property": ["r²SCAN single point with electric field gradients (16 atoms, 8×8×8 k-mesh, spin-polarised): 4.3 min on 16 vCPUs (Intel Xeon).", "r²SCAN single point with electric field gradients on a coarser k-mesh as a check (16 atoms, 6×6×6 k-mesh, spin-polarised): 1.9 min on 16 vCPUs (Intel Xeon).", "Together these used 1.7 vCPU-hours."]}}